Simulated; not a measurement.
{"formula": "Li4FeSi2O7", "space_group": "Cc", "property": "refractive index and optical absorption", "method": {"name": "r²SCAN+U by independent particles, moved to HSE06's gap, without excitons, local fields, phonons or spin–orbit coupling", "program": "dft", "known_error": "We have no test on magnets, and in our tests on 54 other crystals with direct gaps over 1.2 eV, it missed the refractive index measured below the gap by 3% on average."}, "notes": ["In a magnet one shift for all transitions is crude, and those within an ion's own shell, which colour many such crystals, are missing.", "The onsets share the error of HSE06's gap. In our tests on 44 magnetic insulators of 3d metals, HSE06 missed the measured gap, mostly an edge of absorption, by 0.7 eV on average, and was usually too wide.", "The remaining notes are on the crystal's structure and ground state.", "In our tests on oxides, the gap in r²SCAN with a U missed measured ones by 0.5 eV on average, and was about as often too wide as too narrow.", "r²SCAN+U can choose the wrong magnetic order, or give one to a crystal that really has none."], "caution": "The crystal's structure or ground state is in some doubt; see the notes after the results.", "structure": {"cell": {"a": 13.196, "b": 5.407, "c": 7.989, "beta": 94.69}, "sites": [["Li", "4a", 0, 0.1476, 0], ["Li", "4a", 0.0697, 0.3224, 0.3537], ["Li", "4a", 0.1993, 0.3397, 0.0701], ["Li", "4a", 0.2735, 0.187, 0.4229], ["Fe", "4a", 0.4265, 0.1624, 0.1488], ["Si", "4a", 0.1407, 0.172, 0.7089], ["Si", "4a", 0.351, 0.3324, 0.7753], ["O", "4a", 0.0534, 0.3163, 0.8069], ["O", "4a", 0.1128, 0.1141, 0.1757], ["O", "4a", 0.1668, 0.3173, 0.5422], ["O", "4a", 0.2492, 0.1859, 0.8425], ["O", "4a", 0.3207, 0.3806, 0.2376], ["O", "4a", 0.3867, 0.1916, 0.6093], ["O", "4a", 0.4412, 0.3149, 0.9252]], "relaxed_in": "r²SCAN+U (U = 2.5 eV on Fe)", "starting_structure": "a calculated one from the Materials Project"}, "values": {"refractive_index_at_long_wavelengths": 1.65, "electronic_permittivity": 2.72, "refractive_index_at_589_nm": 1.67, "refractive_index_at_589_nm_by_polarisation": {"at 13° from c": 1.66, "along b": 1.66, "at 17° from a": 1.67}, "birefringence_at_long_wavelengths": 0.013, "birefringence_at_589_nm": 0.015, "abbe_number": 55, "onset_of_direct_absorption_at_1_per_μm_eV": 4.22, "onset_above_band_gap_eV": 0.34, "onset_of_direct_absorption_at_10_per_μm_eV": 6.69, "direct_absorption_at_589_nm_per_μm": 0, "efficiency_of_an_ideal_solar_cell_0.5_μm_thick_by_direct_absorption_percent": 0.0}, "ground_state": {"method": "r²SCAN+U", "program": "dft", "energy_above_hull_meV_per_atom": 13, "magnetic_order": "ferromagnetic", "kind_of_order_is_decided_in_this_method": false}, "notes_on_the_results": {"notes": ["Every transition is moved up by 0.76 eV, which makes the least direct gap 3.92 eV, as in HSE06. The band gap in HSE06 is 3.88 eV, and without a phonon or the flip of a spin nothing is absorbed between the two.", "The transition across r²SCAN+U's least direct gap, at Γ, is forbidden or nearly so: its Kane energy 2|p|²/m is under 0.01 eV. The first transition at that point whose mean Kane energy is 1 eV or more lies 1.96 eV higher.", "Direct absorption that is under 1 per μm, but can still matter in a thick piece, begins at the least direct gap of 3.92 eV.", "Some polarisation reaches 1 per μm at 4.20 eV, and each has done so by 4.72 eV. But they don't all reach it at once until 5.91 eV.", "Up to 11 eV, the mean ε₂, smoothed by 0.1 eV, has a peak of 0.13 at 4.3 eV.", "The remaining notes are on the crystal's structure and ground state.", "The magnetic order is undecided, since the lowest states are too close to rank with confidence."]}, "run_times": {"this_property": ["HSE06 single point with band energies (28 atoms, 30 k-points, bands at 5 k-points, spin-polarised): 2.8 min on 16 vCPUs (Intel Xeon).", "r²SCAN+U single point with independent-particle optics (28 atoms, 192 k-points, 96-point k-mesh for the optics, 161 bands, k·p interpolation between the k-points, spin-polarised): 3.8 min on 16 vCPUs (Intel Xeon).", "r²SCAN+U single point with independent-particle optics (28 atoms, 192 k-points, 1 k-point for the optics, 50 empty bands, spin-polarised): 3.3 min on 16 vCPUs (Intel Xeon).", "Together these used 2.6 vCPU-hours."]}}